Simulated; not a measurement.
{"formula": "SrRhAl4", "space_group": "Pmma", "property": "plasma frequency and Fermi velocity", "method": {"name": "r²SCAN", "program": "The DFT code and BoltzTraP2 26.3.1", "known_error": "In our tests on 28 metals, its plasma frequencies missed the measured ones by 13% in the median and were mostly too high, most of all in the magnets Fe and FeSn, at 1.7 and 2.6 times the measured."}, "notes": ["BoltzTraP2 interpolated the bands from 2655 irreducible k-points. The sums over the Fermi surface are at 300 K, without spin–orbit coupling. The plasma frequency is Drude's, unscreened. All electrons are taken to have one mean free path λ, which isn't calculated. Correlations that make electrons heavier are left out."], "structure": {"cell": {"a": 7.926, "b": 4.102, "c": 7.301}, "sites": [["Sr", "2e", 0.25, 0, 0.3946], ["Rh", "2e", 0.25, 0, 0.8238], ["Al", "2a", 0, 0, 0], ["Al", "2f", 0.25, 0.5, 0.0512], ["Al", "4j", 0.0676, 0.5, 0.7237]], "relaxed_in": "r²SCAN", "starting_structure": "a calculated one, made by putting other elements into a structure from the Materials Project or the Crystallography Open Database and relaxing it with the learned potential PET-OMat"}, "values": {"plasma_frequency_eV": 3.96, "rms_fermi_velocity_1e5_m_per_s": 6.47, "resistivity_times_mean_free_path_1e-16_ohm_m2": 21.5, "lowest_plasma_frequency_eV": 3.24, "highest_plasma_frequency_eV": 4.54, "resistivity_times_mean_free_path_along_best_axis_1e-16_ohm_m2": 17.1, "resistivity_times_mean_free_path_along_worst_axis_1e-16_ohm_m2": 29.9}, "ground_state": {"method": "r²SCAN", "program": "dft", "energy_above_hull_meV_per_atom": 3, "magnetic_order": "none"}, "notes_on_the_results": {"notes": ["The plasma frequency is 4.54 eV along b, 4.01 along a and 3.24 along c, with a root mean square of 3.96. On their own k-mesh, these sums have 0.28 states per eV and atom at the Fermi level.", "The resistivity times λ is 17.1 × 10⁻¹⁶ Ω m² along b, 21.1 along a and 29.9 along c, with a harmonic mean of 21.5."]}, "run_times": {"this_property": ["r²SCAN single point with band energies, 10 runs (12 atoms, 192 k-points): from 11 s (bands at 69 k-points) to 38 s (bands at 1,327 k-points) on 16 vCPUs (AMD EPYC), summing to 3.2 min.", "BoltzTraP2, band interpolation and Boltzmann transport, 5 runs (12 atoms): from 4 s (4 bands, 69 irreducible k-points) to 50 s (5 bands, 2,655 irreducible k-points) on 4 vCPUs (AMD EPYC), summing to 77 s.", "Together these used 56 vCPU-minutes."]}}